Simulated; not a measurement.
{"formula": "La2AgGaS5", "space_group": "Cmc2_1", "property": "electronic permittivity and Born charges", "method": {"name": "HSE06 perturbation theory, with the ions held, on the structure from r²SCAN", "program": "dft", "known_error": "In our tests of HSE06 on 19 crystals without moments, the electronic permittivity was typically 2% from the measured one, and at worst 35% too low."}, "notes": ["The indices and the reflectance, at normal incidence, hold well below the gap and above the vibrations, and the polarisability is by Clausius and Mossotti's relation. A single permittivity is a mean over directions, and the single index and the reflectance follow from the mean electronic permittivity. The principal indices are listed lowest first, and the birefringence is their spread.", "Tensors have x along a and y in the plane of a and b, and a Born tensor is that of the atom at its site's listed position, with a row for each direction of the field. An element's sites are numbered in the structure's order.", "The structure's stability wasn't tested in HSE06.", "The remaining notes are on the crystal's structure and ground state.", "r²SCAN puts Cu's and Ag's filled d levels too high, so such a compound's gap is typically 0.6 to 1.1 eV too narrow, and can close."], "caution": "Some of these results are doubtful; see the notes after them.", "structure": {"cell": {"a": 3.954, "b": 17.635, "c": 11.471}, "sites": [["Ag", "4a", 0, 0.2261, 0], ["La", "4a", 0, 0.1215, 0.34], ["La", "4a", 0, 0.128, 0.7231], ["Ga", "4a", 0, 0.4341, 0.5735], ["S", "4a", 0, 0.0409, 0.9701], ["S", "4a", 0, 0.2916, 0.3473], ["S", "4a", 0, 0.3194, 0.6642], ["S", "4a", 0, 0.3674, 0.0266], ["S", "4a", 0, 0.4982, 0.7475]], "relaxed_in": "r²SCAN", "starting_structure": "a calculated one from the Alexandria database"}, "values": {"electronic_permittivity": 6.84, "refractive_index": 2.62, "principal_refractive_indices": [2.576, 2.619, 2.652], "birefringence": 0.076, "reflectance_below_the_gap": 0.2, "electronic_polarisability_Å3_per_formula_unit": 31.5, "electronic_permittivity_tensor": [[7.03, 0, 0], [0, 6.64, 0], [0, 0, 6.86]], "born_charges_e": [{"site": "Ag", "mean": 1.17, "tensor": [[1.39, 0, 0], [0, 0.93, -0.19], [0, -0.05, 1.18]]}, {"site": "La1", "mean": 4.2, "tensor": [[4.3, 0, 0], [0, 4.09, 0.36], [0, -0.25, 4.22]]}, {"site": "La2", "mean": 4.39, "tensor": [[4.74, 0, 0], [0, 4.22, 0.22], [0, 0.27, 4.21]]}, {"site": "Ga", "mean": 2.83, "tensor": [[2.98, 0, 0], [0, 2.64, 0], [0, -0.05, 2.87]]}, {"site": "S1", "mean": -2.26, "tensor": [[-2.77, 0, 0], [0, -1.89, -0.11], [0, -0.12, -2.13]]}, {"site": "S2", "mean": -2.71, "tensor": [[-3.06, 0, 0], [0, -2.91, 0.34], [0, 0.68, -2.17]]}, {"site": "S3", "mean": -2.38, "tensor": [[-2.16, 0, 0], [0, -2.47, 0.17], [0, -0.16, -2.51]]}, {"site": "S4", "mean": -2.73, "tensor": [[-3.02, 0, 0], [0, -1.66, 0.13], [0, 0.03, -3.52]]}, {"site": "S5", "mean": -2.5, "tensor": [[-2.4, 0, 0], [0, -2.96, 0], [0, -0.09, -2.15]]}]}, "ground_state": {"method": "r²SCAN", "program": "dft", "energy_above_hull_meV_per_atom": 42, "magnetic_order": "none"}, "notes_on_the_results": {"notes": ["Those differ slightly, which adds to the error of any difference between the runs, and can by itself fail a check.", "The field's first k-mesh was too coarse, so HSE06's response is from a finer one."]}, "run_times": {"this_property": ["HSE06 single point (18 atoms, 10 k-points): 14 s on 16 vCPUs (AMD EPYC).", "HSE06 DFPT permittivity and Born charges with their ground state (18 atoms, 10 k-points): 28 min on 16 vCPUs (Intel Xeon).", "r²SCAN DFPT permittivity and Born charges with their ground state (18 atoms, 10 k-points): 61 s on 16 vCPUs (AMD EPYC).", "r²SCAN DFPT permittivity and Born charges with their ground state (18 atoms, 40 k-points, further k-points of its own for the field's response): 40 s on 16 vCPUs (AMD EPYC).", "HSE06 DFPT permittivity and Born charges with their ground state (18 atoms, 81 k-points, further k-points of its own for the field's response): 5.2 min on 32 vCPUs (Intel Xeon).", "Together these used 11 vCPU-hours."]}}